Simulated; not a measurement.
{"step": "O3* → O2* + O*", "covered_by": "tmm*, 3 in the cell, or 2.2 a nm²", "abbreviations": {"tmm": "trimethylenemethane, C4H6"}, "face": "Ru(10-15)", "about": "Part of a network of reactions for the thermal atomic layer deposition of Ru on itself. The slab was cut from the crystal at rev-vdW-DF2's lattice (a = 2.711, c = 4.276 Å), and is 7.2 Å thick, with its lowest 50% of atoms held. It has narrow (0001) terraces, between steps of both close-packed sorts. In rev-vdW-DF2's tests of this slab with Cl, CO and an adatom, a finer k-mesh than the energies' moved an energy of adsorption by up to 0.01 eV (0.6%), a wider cell (where the site was the same) by 0.01 eV (0.6%), and more held layers by 0.13 eV (7.0%), where the percentages are of those energies' mean size.", "method": "Plane-wave PAW DFT in our DFT code. rev-vdW-DF2 made the structures and vibrations, from starts that learned potentials proposed, and r²SCAN+rVV10, optB88-vdW and RPBE are single points on those structures. optB88-vdW is close kin to rev-vdW-DF2, so their agreement shows little. RPBE has no dispersion, so it binds large fragments too weakly, to the slab and to each other. A star marks what is adsorbed. Energies are electronic, with no zero-point energy unless they say so. PET-MAD ran with D3 dispersion. The slab is Ru80, with its lowest 40 atoms held, in a cell of 1.35 nm² by 22.5 Å, with a dipole correction. Its k-mesh is 2×2 shifted for structures and 3×3 for energies, which are extrapolated from a Gaussian smearing of 0.2 eV. Each energy had a search for lower electronic states. rev-vdW-DF2's also tested for a magnet, and the other methods have spin only where it found one. In a bond or a structure the slab's atoms are marked (s) and the layer's (l), and z is from the slab's highest atom under the layer alone. Atoms count as bonded within 1.22 times the sum of their covalent radii plus 0.1 Å, and hollows of different stacking aren't told apart. Wavenumbers are with the slab held still, so by the reduced mass the stretch of a bond to one of its atoms is too low, by up to about half where that atom is much the lighter. The layer is held still too, so the stretch of a heavy atom's bond to one of its light atoms can be several times too low. The layer's copies are spectators, and whatever the equation names is added to them. Every structure has that same count, which stay whole on the slab but are arranged anew, and its energy is taken against the layer alone, as its own search arranged it, which needn't be the lowest way. What is added can squeeze the spectators into the rest of a small cell, which can cost more than on a wide face at this coverage. Only a metal atom that is added, bare or in a complex, may bond to spectators, and not if one of its ligands is their like. Any other bond to one counts as another species, and so as another step. Whether such a layer would form, or last at a process's temperature, isn't tested here. Each reactant and product is at its lowest found, in a cell of its own with the whole layer. But O3* was sought by landing the free molecule, so a lower form may lie behind a barrier. A path may pass through such a form, and the values still count from the given one.", "the_layer_alone_in_rev-vdW-DF2": {"copies_by_their_bonds": {"C to 1 Ru (×4)": 2, "C to 1 Ru (×3)": 1}}, "search": "The learned potential PET-MAD began 18 scans and 40 guesses with the bonds half made, tried tops in 64 further arrangements of the spectators, and refined the lowest. DFT tried 3 of its lowest paths, and a lower one may exist. Moves between sites, of the spectators too, are taken to be faster than the step.", "known_errors": ["Against 15 barriers of small molecules on Ru, Rh, Ir and NiAl, derived from measurements (three are those of functionals that match molecular beams, one of them RPBE), the mean absolute error was 0.41 eV (46% of the mean size) in rev-vdW-DF2, 0.50 (55%) in r²SCAN+rVV10, 0.35 (39%) in optB88-vdW and 0.16 (18%) in RPBE. On average rev-vdW-DF2 put the 7 from the gas 0.56 eV (77%) too low, the 5 splittings on the surface 0.29 eV (31%) too low and the 3 recombinations 0.28 eV (22%) too high. In rev-vdW-DF2, 29 differences between them of over 0.2 eV (0.87 on average) were 58% off, and 86% had the right sign. So rev-vdW-DF2 missed our pass mark (0.2 eV and 25%, with differences under 50% off and 85% right in sign). RPBE met it. Trends between faces are barely tested. No measured case had a halogen, a precursor or a large ligand, or was on Mo or a silicide.", "That check is of clean faces. Among spectators only two values were checked, water's binding among O on Ru and CO's barrier to burning among O on Rh (with 0.44 of a layer, against the measured 0.5), and the mean absolute error was 0.18 eV (20% of the mean size) in rev-vdW-DF2, 0.33 (37%) in r²SCAN+rVV10, 0.18 (21%) in optB88-vdW and 0.27 (30%) in RPBE. These are too few for a pass.", "A lower arrangement may exist. A fragment that is no step's reactant has seldom had such a start.", "Of 161 random states and tops on covered faces, a search twice as long from another seed found one lower by over 0.1 eV for 29 (18%), by 1.12 eV at most, and only a higher one for 25. It found one for 1 of the 2 that had none.", "In 14 random cases with no spin in the narrower cells, VASP's r²SCAN+rVV10 gave the saddles' heights over their two ends within 0.008 eV of this program's on average (1.0% of their mean size), and 0.04 eV at worst."], "outcome": "On the lowest proposed path DFT found no saddle, and its start relaxed straight to the products. The top is no stationary point: DFT relaxed it with its reacting coordinates held where PET-MAD's path was highest, and with springs on any other bond within the adsorbate that was about to part.", "top_above_the_reactants_eV": {"covered": {"rev-vdW-DF2": 0.62, "r²SCAN+rVV10": 0.59, "optB88-vdW": 0.81, "RPBE": 1.06, "range": "0.47 eV, 61% of their mean size (0.22 eV without RPBE)"}}, "top_above_the_free_molecule_eV": {"covered": {"rev-vdW-DF2": -3.64, "r²SCAN+rVV10": -4.01, "optB88-vdW": -3.58, "RPBE": -2.58, "range": "1.43 eV, 41% of their mean size (0.43 eV without RPBE)", "signs": "agree"}}, "top_above_the_products_eV": {"covered": {"rev-vdW-DF2": 3.97, "r²SCAN+rVV10": 4.14, "optB88-vdW": 4.15, "RPBE": 4.13, "range": "0.18 eV, 4% of their mean size (0.18 eV without RPBE)"}}, "reaction_energy_eV": {"covered": {"rev-vdW-DF2": -3.34, "r²SCAN+rVV10": -3.55, "optB88-vdW": -3.34, "RPBE": -3.07, "range": "0.48 eV, 14% of their mean size (0.21 eV without RPBE)", "signs": "agree"}}, "rates": {"about": "By transition-state theory, at kT/h over the highest in free energy of the top and the two sides, with no tunnelling, diffusion or count of equivalent paths. Where two fragments meet, a constant is per site, and is to be multiplied by both coverages. The adsorbate's atoms vibrate harmonically on a rigid slab, with imaginary modes and those under 50 cm⁻¹ raised to that, which understates the entropy of what is loosely bound. They leave out the layer's own vibrations and the entropy of its arrangements.", "°C": [200, 300, 400], "forward": {"rev-vdW-DF2_zero_point_change_to_the_top_eV": -0.01, "rev-vdW-DF2_prefactor_over_the_top_at_300_°C_per_s": "4.2e+12", "log10_rate_constant_per_s": {"rev-vdW-DF2": [6.1, 7.3, 8.1], "r²SCAN+rVV10": [6.5, 7.6, 8.3], "optB88-vdW": [4.1, 5.6, 6.7], "RPBE": [1.4, 3.4, 4.8], "range": [5.1, 4.2, 3.5], "range_without_RPBE": [2.4, 2.0, 1.6]}}, "backward": {"rev-vdW-DF2_zero_point_change_to_the_top_eV": -0.02, "rev-vdW-DF2_prefactor_over_the_top_at_300_°C_per_s": "1.9e+13", "log10_rate_constant_per_s": {"rev-vdW-DF2": [-28.8, -21.4, -16.2], "r²SCAN+rVV10": [-30.7, -23.0, -17.6], "optB88-vdW": [-30.8, -23.0, -17.6], "RPBE": [-30.6, -22.9, -17.5], "range": [2.0, 1.6, 1.4], "range_without_RPBE": [2.0, 1.6, 1.4]}}, "from_the_gas": {"about": "Of an ideal gas that is trapped at every collision, and then either leaves or takes this step, on 15 sites a nm². It assumes a free way to where the path begins, which may be a ready hole in the layer, so the real chance may be orders of magnitude lower.", "collisions_per_site_and_s_at_10_Pa": [12000.0, 11000.0, 9800.0], "log10_chance_per_collision_if_the_way_in_is_free": {"rev-vdW-DF2": [0.0, 0.0, 0.0], "r²SCAN+rVV10": [0.0, 0.0, 0.0], "optB88-vdW": [0.0, 0.0, 0.0], "RPBE": [0.0, 0.0, 0.0], "range": [0.0, 0.0, 0.0], "range_without_RPBE": [0.0, 0.0, 0.0]}}}, "in_rev-vdW-DF2": {"apart": {"O3*": "O to 1 Ru (×2)", "O*": "O to 2 Ru", "O2*": "O to 1 Ru (×2)"}, "along_the_path": {"top": {"eV_against_the_top_on_the_structures_mesh": 0.0, "parting_O1–O2_Å": 1.46, "bonded": "O to 1 Ru (×2)"}, "after": {"eV_against_the_top_on_the_structures_mesh": -4.16, "parting_O1–O2_Å": 4.23, "bonded": "O to 1 Ru (×2); O to 3 Ru"}}, "at_the_top": {"bonds_to_the_slab_Å": {"O1–Ru(s)": [1.9], "O3–Ru(s)": [1.93]}, "own_bonds_Å": {"O1–O2": 1.46, "O2–O3": 1.41}, "bader_charge_e": -0.94, "bader_charges_e": {"O1": -0.47, "O2": -0.02, "O3": -0.46}, "work_function_eV": {"the_layer_alone": 4.23, "with_it": 4.34}, "wavenumbers_cm-1": "30 47 144 164 178 391 461 542 768", "to_the_nearest_spectators_Å": ["O3–H(l) 2.12", "O2–H(l) 2.73", "O1–H(l) 4.24"], "structure_Å": "O1 0.00 0.00 1.68; O2 -0.13 -1.25 2.42; O3 0.34 -2.38 1.73; Ru(s) 0.61 0.13 -0.12; Ru(s) 0.92 -2.55 -0.11; H(l) 0.01 -4.43 2.16; H(l) -2.73 -1.24 1.57; H(l) 2.57 3.37 1.62"}}, "notes": ["On the clean face's lowest proposed path DFT found no saddle, as it only falls towards the products, so there is no top to compare.", "Past the top further bonds part, to give 3 O*, so the path doesn't end at the equation's products."], "doubts": ["The barrier to getting through the layer from the gas has no estimate here, and may be what limits this step.", "Some of these results are doubtful; see the notes after them."], "notes_on_the_results": {"doubts": ["In rev-vdW-DF2 2 of 5 starts of O3* didn't stay as they were. The lowest of those became O2* + O*, 1.40 eV below the given state, which may be short-lived.", "On PET-MAD 36 of 56 starts of O3* broke up, so it may split where it reaches the slab, as most of those starts put it in a ready hole in the layer. Its state is only the lowest that stayed whole.", "In rev-vdW-DF2 2 of 5 starts of O2* didn't stay as they were. The lowest of those became 2 O*, 1.52 eV below the given state, which may be short-lived.", "On PET-MAD 20 of 56 starts of O2* broke up, so it may split where it reaches the slab, as most of those starts put it in a ready hole in the layer. Its state is only the lowest that stayed whole."]}, "run_times": ["a search for a fragment's layers with the learned potential PET-MAD (160 atoms): 4,257 s on 16 vCPUs (AMD EPYC).", "anneals by molecular dynamics, and relaxations with a learned potential, and not DFT (110 atoms): 30 s on one shared H100.", "relaxations with a learned potential, and not DFT (110 atoms): 2 s on one shared H100.", "rev-vdW-DF2 relaxation of a slab in our DFT code, 5 runs (110 atoms): 132 to 416 s each on 16 vCPUs (AMD EPYC).", "rev-vdW-DF2 single point on a slab in our DFT code, with a search for lower electronic states, 4 runs (110 to 113 atoms): 73 to 607 s each on 16 vCPUs (AMD EPYC).", "a search for a fragment's poses with the learned potential PET-MAD (83 atoms): 465 s on 16 vCPUs (AMD EPYC).", "a search for a step's saddles with the learned potential PET-MAD, 2 runs (83 to 113 atoms): 2,034 to 2,223 s each on 16 vCPUs (AMD EPYC).", "a search for a fragment's poses among spectators with the learned potential PET-MAD (113 atoms): 1,195 s on 16 vCPUs (Intel Xeon).", "rev-vdW-DF2 search for a saddle and its ends in our DFT code, with the learned potential PET-MAD choosing the steps (113 atoms): 1,957 s on 16 vCPUs (AMD EPYC).", "r²SCAN+rVV10 single point on a slab in our DFT code, with a search for lower electronic states, 2 runs (110 to 113 atoms): 245 to 738 s each on 16 vCPUs (AMD EPYC, Intel Xeon).", "optB88-vdW single point on a slab in our DFT code, with a search for lower electronic states, 2 runs (110 to 113 atoms): 73 to 220 s each on 16 vCPUs (AMD EPYC, Intel Xeon).", "RPBE single point on a slab in our DFT code, with a search for lower electronic states, 2 runs (110 to 113 atoms): 63 to 184 s each on 16 vCPUs (AMD EPYC, Intel Xeon).", "rev-vdW-DF2 force constants of an adsorbate by finite differences in our DFT code (113 atoms): 455 s on 16 vCPUs (Intel Xeon)."]}